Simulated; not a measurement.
{"formula": "BaAg2SiTe2Se2", "space_group": "C2", "property": "band gap", "method": {"name": "HSE06, without phonons or spin–orbit coupling, but for the values that name the coupling", "program": "dft", "known_error": "In our tests on 80 compounds of Cu or Ag, HSE06 missed the measured gap by 0.35 eV on average, and was usually too narrow."}, "notes": ["The change that spin–orbit coupling makes to the gap is from HSE06 made self-consistent with it.", "Coordinates of k are in the reciprocal axes of the conventional cell."], "values": {"band_gap_eV": 0.77, "gap_type": "direct", "valence_top_at": "zone-boundary point k = (1, 0, 0)", "conduction_bottom_at": "zone-boundary point k = (1, 0, 0)", "least_direct_gap_eV": 0.77, "band_gap_with_spin_orbit_eV": 0.78, "least_direct_gap_with_spin_orbit_eV": 0.78}, "structure": {"cell": {"a": 11.066, "b": 7.458, "c": 7.248, "beta": 129.98}, "sites": [["Ag", "4c", 0.1793, 0, 0.1977], ["Ba", "2a", 0, 0.4859, 0], ["Si", "2b", 0, 0.0245, 0.5], ["Te", "4c", 0.1539, 0.8118, 0.8509], ["Se", "4c", 0.1618, 0.195, 0.4782]], "relaxed_in": "r²SCAN+rVV10", "starting_structure": "a calculated one from the Open Quantum Materials Database"}, "ground_state": {"method": "r²SCAN+rVV10", "program": "dft", "energy_above_hull_meV_per_atom": 47, "band_gap_eV": 0.35, "band_gap_with_spin_orbit_eV": 0.37, "magnetic_order": "none"}, "notes_on_the_results": {"notes": ["The coupling changes the ground state's gap by at most a third, and on average narrows its direct gaps by under a third of the least one, so the bands are taken not to be inverted by it."]}, "run_times": {"this_property": ["HSE06 single point with band energies, 3 runs (8 atoms): from 20 s (45 k-points, bands at 2 k-points) to 23 s (4×4×4 k-mesh, bands at 1 k-point) on 16 vCPUs (AMD EPYC), summing to 65 s.", "HSE06 single point, 3 runs (8 atoms): from 15 s (45 k-points) to 25 s (4×4×4 k-mesh) on 16 vCPUs (AMD EPYC), summing to 57 s.", "HSE06+SOC single point with band energies (8 atoms, 45 k-points, bands at 2 k-points): 3.7 min on 16 vCPUs (AMD EPYC).", "Together these used 92 vCPU-minutes."]}}